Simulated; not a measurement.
{"series": "addition to dangling bonds, as the reaction changes (crystal: Ge; face: (110); cover of the other sites: H; at two top atoms that face each other across a trough (bare Ge and bare Ge))", "what_changes": "the reaction", "about": "These values are gathered from the members' own records, and the series may have further members that aren't given here. A pair of members is compared in the methods that have both. The methods disagree on it if two put it in opposite orders, each by more than any stated margin, and it's otherwise too close to tell if one is within that margin. Signs are counted likewise. A percentage is null where the mean size is within the margin. Agreement between methods doesn't show that they're right.", "quantities": [{"quantity": "the reaction energy, in eV", "methods_and_checks": ["Plane-wave PAW DFT on slabs in the DFT code, with no zero-point terms. A learned potential proposed the structures, r²SCAN+rVV10 converged them, and any other method is a single point on those. This sort of step missed our check against measurements. Against the measured activation energy of acetylene's sticking on Si(001), with zero-point terms added and the lowest of our mechanisms, r²SCAN+rVV10 was 0.50 eV too low (311% of its size). On the same structures the error was 0.48 eV (302%) in HSE06-D3(BJ), 0.41 eV (255%) in rev-vdW-DF2, 0.01 eV (6%) in RPBE. An apparent activation energy of sticking is only a rough measure of the saddle's energy from the gas. RPBE has no dispersion term, so can put a state that dispersion binds, as it does a large adsorbed molecule, far too high. The methods' agreement is therefore also counted without it."], "members": [{"member": "C₂H₂(g) → C₂H₂*", "note": "Its own record lists a doubt.", "r²SCAN+rVV10": -2.73, "HSE06-D3(BJ)": -2.86, "rev-vdW-DF2": -2.54, "RPBE": -2.07}, {"member": "C₂H₄(g) → C₂H₄*", "r²SCAN+rVV10": -2.15, "HSE06-D3(BJ)": -2.3, "rev-vdW-DF2": -1.94, "RPBE": -1.35}], "agreement": {"margin": 0.03, "all methods but RPBE": {"on_each_member's_sign": {"agree": 2, "disagree": 0}, "on_each_pair's_order": {"agree": 1, "disagree": 0}}, "all methods": {"on_each_member's_sign": {"agree": 2, "disagree": 0}, "on_each_pair's_order": {"agree": 1, "disagree": 0}}, "HSE06-D3(BJ) against r²SCAN+rVV10": {"on_each_member's_sign": {"agree": 2, "disagree": 0}, "on_each_pair's_order": {"agree": 1, "disagree": 0}, "mean_difference": -0.14, "mean_absolute_difference_as_percent_of_the_mean_size": 5.7, "mean_absolute_difference_in_changes_between_members_as_percent_of_their_mean_size": 3.4}, "rev-vdW-DF2 against r²SCAN+rVV10": {"on_each_member's_sign": {"agree": 2, "disagree": 0}, "on_each_pair's_order": {"agree": 1, "disagree": 0}, "mean_difference": 0.2, "mean_absolute_difference_as_percent_of_the_mean_size": 8.2, "mean_absolute_difference_in_changes_between_members_as_percent_of_their_mean_size": 3.4}, "RPBE against r²SCAN+rVV10": {"on_each_member's_sign": {"agree": 2, "disagree": 0}, "on_each_pair's_order": {"agree": 1, "disagree": 0}, "mean_difference": 0.73, "mean_absolute_difference_as_percent_of_the_mean_size": 29.9, "mean_absolute_difference_in_changes_between_members_as_percent_of_their_mean_size": 24.1}}}]}